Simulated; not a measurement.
{"formula": "Zr2V3Co", "space_group": "R-3m", "property": "electric field gradients and quadrupole couplings", "method": {"name": "r²SCAN", "program": "dft", "known_error": "In our tests on 74 crystals, 83 quadrupole couplings of various elements lay typically 10% from the measured ones, and within 25% four times in five, though small ones can be far off."}, "notes": ["The gradients are for atoms at rest. Vzz is the tensor's principal value of largest size. A coupling is the size of eQVzz/h, for the isotope's tabulated quadrupole moment Q (Stone, IAEA, INDC(NDS)-0833, 2021).", "The remaining notes are on the crystal's structure and ground state.", "r²SCAN puts the magnetic metals Cr, Fe and Co too low in energy beside many of their compounds, so one that has been made can seem unstable, most of all where that element is among its competing phases."], "caution": "Some of these results are doubtful; see the notes after them.", "values": {"sites": {"Zr": {"Vzz_1e21_V_per_m2": -4.64, "asymmetry": 0.0, "isotope": "91Zr", "quadrupole_coupling_size_MHz": 19.7, "highest_NQR_line_MHz": 5.92}, "V": {"Vzz_1e21_V_per_m2": 0.64, "asymmetry": 0.72, "Vzz_axis": "at right angles to c", "isotope": "51V", "quadrupole_coupling_size_MHz": 0.803, "highest_NQR_line_MHz": 0.162}, "Co": {"Vzz_1e21_V_per_m2": -1.27, "asymmetry": 0.0, "isotope": "59Co", "quadrupole_coupling_size_MHz": 12.9, "highest_NQR_line_MHz": 2.77}}}, "structure": {"cell": {"a": 5.139, "c": 12.432}, "sites": [["Zr", "6c", 0, 0, 0.374], ["V", "9d", 0.5, 0, 0.5], ["Co", "3a", 0, 0, 0]], "relaxed_in": "r²SCAN", "starting_structure": "a calculated one from the Alexandria database"}, "ground_state": {"method": "r²SCAN", "program": "dft", "energy_above_hull_meV_per_atom": 12, "magnetic_order": "none"}, "notes_on_the_results": {"notes": ["By Löwdin's projections, V's d orbitals hold 3.99 electrons, and dxy + dx²−y² − (dxz + dyz)/2 − dz² is −0.03, with z along the axis of Vzz. These counts move charge from anions to cations, so they compare only between sites with like neighbours, and to about 0.03 electron. A positive imbalance makes Vzz more positive, but uneven p orbitals, which aren't counted, often outweigh it.", "At Zr and Co, a coarser mesh of k-points may change the gradient by up to a quarter, or by 0.04 × 10²¹ V/m² where it is small."]}, "run_times": {"this_property": ["r²SCAN single point with electric field gradients (6 atoms, 16×16×16 k-mesh): 16 s on 16 vCPUs (AMD EPYC).", "r²SCAN single point with electric field gradients (6 atoms, 2,000 k-points): 19 s on 4 vCPUs (AMD EPYC).", "r²SCAN single point (6 atoms, 1,024 k-points): 17 s on 4 vCPUs (AMD EPYC).", "Together these used 6.7 vCPU-minutes."]}}